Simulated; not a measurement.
{"reaction": "[VO(OH)(H₂O)₄]²⁺ + H⁺ + e⁻ ⇌ [VO(H₂O)₅]²⁺", "what": "Reduction of V(V) with only water's ligands, at a net charge of +2, to V(IV), with a proton for each electron", "about": "An equilibrium in water at 25 °C and infinite dilution, of the sort that decides what wet etches, cleans and polishes dissolve and keep in solution. A complex here has one central atom, and is given in its lowest form found, with whatever number of bound waters that has. Ions and ligands are crossed to fill series, so many of these species would really precipitate, polymerise or react further, or form too slowly to be seen, and none of that is considered.", "series": ["Reduction of M(V) with only water's ligands, at a net charge of +2, to M(IV), with a proton for each electron", "Reduction of V(V) with only water's ligands, at a net charge of q, to V(IV), with a proton for each electron"], "method": {"solvent": "There are two models of the water, both inside a continuum. The fuller one gives each solute 12 explicit outer waters, beyond any that are bound to its centre. The other has no outer waters. The continuum has no hydrogen bonds, and hydrates small or highly charged ions too weakly, so without outer waters a reaction that neutralises charge is often too favourable by many powers of ten.", "structures": "The learned potential OrbMol-v2, with a cheap continuum and corrections from DFT, searched the number of bound waters, the donors, the protons' places, the shape and the conformation. The lowest forms were then relaxed in B3LYP-D4 by PySCF, in C-PCM water with SMD's radii, with def2-SVP on H to F, def2-TZVP on heavier atoms (less the main groups' f functions), and diffuse functions on N, chalcogens and halogens. They were ranked by their free energy in ωB97M-V, the main method, less 8 kJ/mol for each bound water, which is our estimate of its gain from outer waters. The lowest was given outer waters, as were any close second and any likely form with one or two more bound waters, which may last only among outer ones. The lowest of those was then taken, by that method and the potential's vibrations, or by DFT's own where those were in doubt. It's used in every method. The model with no outer waters uses the form from which that cluster was begun, which needn't be its own lowest. Except under its clusters, a species is described below as it is with no outer waters.", "outer_waters": "The learned potential searched about 250 arrangements of the outer waters on that form, and B3LYP-D4 relaxed the whole of the likeliest cluster in which the solute keeps its protons and ligands. Its vibrations are from one-sided differences of DFT's forces, less the potential's estimate of their anharmonic error. A solute X has the chemical potential of X(H₂O)₁₂, less that of (H₂O)₁₂ at a twelfth of the liquid's concentration. One minimum so stands for the liquid's many arrangements. Bound waters may come off as it relaxes, which leaves more than 12 outer ones, and those further ones are subtracted at water's own chemical potential. The solute's conformation isn't searched again among the waters, so it may keep an inner hydrogen bond that they would really open. A free ligand, or an ion with only water's ligands, usually has the mean of two or three independent searches. Any CCSD(T) value with outer waters is ωB97M-V's, plus what CCSD(T) changes in the reaction without them, in which each proton is for this counted as H₃O⁺ less H₂O. There is none if a species has another form among the waters.", "free_energies": "All methods share the terms for nuclear motion: a rigid rotor with B3LYP-D4's unscaled harmonic vibrations, from differences of its forces, with Grimme's free-rotor entropy for modes under about 100 cm⁻¹. Small imaginary wavenumbers, which waters' nearly free turns often give, count as real. The terms include the spin's multiplicity and the symmetry number, which for a complex and its clusters is that of its donors on the nearest ideal polyhedron, halved if it's chiral and its ligand isn't. A linear complex has the whole molecule's, if that is larger. Other forms, conformers and orbital degeneracy aren't counted. Solutes are at 1 mol/L, and water is the pure liquid.", "stand_ins": "So it searched again, with a closed-shell element standing in for the centre, for the outer waters of [VO(OH)(H₂O)₄]²⁺. DFT relaxed both results with the real element, and the second was taken if it was clearly lower or a new form.", "energies": "Final energies are single points by PySCF, in the def2-TZVPD basis with density fitting, in SMD's continuum of water at 25 °C, with SMD18's radii for Br and I and at least 2 Å for each metal. Elements past Kr have def2's scalar-relativistic core potentials, and there is no other relativity, no spin–orbit coupling and no counterpoise correction. The second continuum is C-PCM, with 1.2 times the van der Waals radii (1.32 Å for H, and at least 2.4 Å for metals) and no surface tensions. The values in a vacuum are on the same structures. There most ions with two or more negative charges don't bind their last electrons, which only the basis holds in. Open shells are unrestricted. Several fillings of the centre's open shell were tried where its levels lie close.", "water": "With outer waters, a water molecule's chemical potential is the step from (H₂O)₁₂ to (H₂O)₁₃, by the means of about 16 searches of each. Without them, it's that of one molecule in the continuum, at 55.34 mol/L.", "electrons": "The electron is at the standard hydrogen electrode, with H₂ gas at 1 bar calculated in the same method.", "properties": "Charges, spins and Wiberg's bond orders are of ωB97M-V's orbitals in SMD, in intrinsic atomic orbitals that are built on the free atoms' Hartree–Fock orbitals. The frontier levels are that calculation's too, where the lowest empty one is often a diffuse state, and the dipole is about the centre of mass.", "tests": "Of 464 species that were searched again with twice the starts, 13 came out over 14 kJ/mol lower with outer waters, which is 2.5 powers of ten in a constant, and 13 as much higher. The largest fall was 25 kJ/mol. Of 925 searches of outer waters on ions that had several, 1 ended over 25 kJ/mol above their middle one, or the lower of two. Such a stray is left out, but wouldn't be noticed in a complex with a ligand, which nearly always has only one. In 189 reactions with no outer waters, ωB97M-V/def2-QZVPPD was 2.9 kJ/mol from the main method on average (4.2% of their free energies' mean size). In 189 reactions with no outer waters, ωB97M-V by Psi4 was 0.9 kJ/mol from the main method on average (1.3% of their free energies' mean size).", "runs": "The runs below include those on rival forms, whose warnings needn't apply to the forms that are used."}, "doubts": ["Some of these results are doubtful; see the notes after them."], "results": [{"model": "with 12 outer waters", "equation": "[VO(OH)(H₂O)₄]²⁺ + H⁺ + e⁻ ⇌ [VO(H₂O)₅]²⁺", "known_error": "Against 76 potentials that were measured, or follow from measured constants, ωB97M-V's values with 12 outer waters were 0.20 V off on average (34% of their mean size), with a mean error of +0.12. The other methods' average misses were: PBE0-D3(BJ) 0.19, r²SCAN-D4 0.31, CCSD(T) 0.08 (on 12). Between like-charged cases that differ only in the ion or the ligand, the 104 changes were off by 35% of their measured mean size, and 96% of the 83 of 0.2 V or more had the right sign. Within one oxidation state, the 46 changes were off by 14% of their measured mean size, and 100% of the 35 of 0.2 V or more had the right sign. The check of ωB97M-V, whose marks were 0.3 V, 50% and 85%, was passed. For the 7 with this case's charges, the mean error was +0.11, with a standard deviation of 0.21. For the 47 with only water's ligands, the mean error was +0.14, with a standard deviation of 0.27. Too few have this ion to give an error for those.", "scatter": "Independent searches of one solute's outer waters scatter by about 6 kJ/mol, which here is a standard deviation of about 0.05 in the value.", "standard potential against the hydrogen electrode, in V": {"ωB97M-V": 1.53, "PBE0-D3(BJ)": 1.34, "r²SCAN-D4": 0.69}, "agreement": "The 3 methods agree in sign, and span 0.84, or 55% of ωB97M-V's value. They share the structures and the model of the water, whose errors aren't in that spread."}, {"model": "with no outer waters", "equation": "[VO(OH)(H₂O)₄]²⁺ + H⁺ + e⁻ ⇌ [VO(H₂O)₅]²⁺", "known_error": "Against 76 potentials that were measured, or follow from measured constants, ωB97M-V's values with no outer waters were 0.47 V off on average (83% of their mean size), with a mean error of +0.43. The other methods' average misses were: PBE0-D3(BJ) 0.36, r²SCAN-D4 0.27, LC-ωPBE-D3(BJ) 0.44, CCSD(T) 0.29 (on 12). Between like-charged cases that differ only in the ion or the ligand, the 104 changes were off by 29% of their measured mean size, and 99% of the 83 of 0.2 V or more had the right sign. Within one oxidation state, the 46 changes were off by 18% of their measured mean size, and 100% of the 35 of 0.2 V or more had the right sign. The check of ωB97M-V, whose marks were 0.3 V, 50% and 85%, was missed. For the 7 with this case's charges, the mean error was +0.40, with a standard deviation of 0.06. For the 47 with only water's ligands, the mean error was +0.43, with a standard deviation of 0.37. Too few have this ion to give an error for those.", "standard potential against the hydrogen electrode, in V": {"ωB97M-V": 1.84, "PBE0-D3(BJ)": 1.67, "r²SCAN-D4": 1.06, "LC-ωPBE-D3(BJ)": 1.84}, "agreement": "The 4 methods agree in sign, and span 0.78, or 42% of ωB97M-V's value. They share the structures and the model of the water, whose errors aren't in that spread.", "in_another_continuum": {"ωB97M-V in C-PCM": 1.93}}], "change_per_unit_of_pH_V": -0.059, "free_energy's_parts_kJ_per_mol, with H₂ as the reductant": {"ωB97M-V energy in a vacuum": -233.0, "ωB97M-V SMD solvation": 31.8, "B3LYP-D4 nuclear motion, with spin and symmetry": 24.1, "total with no outer waters": -177.1, "ωB97M-V change to the model with outer waters": 29.9, "total with 12 outer waters": -147.3}, "second_search": {"about": "The species were searched again, with twice the starts and other random numbers, and their outer waters once more. The record's other values are the first search's.", "equation": "[VO(OH)(H₂O)₄]²⁺ + H⁺ + e⁻ ⇌ [VO(H₂O)₅]²⁺", "ωB97M-V's standard potential against the hydrogen electrode, in V": {"with 12 outer waters": 1.46, "with no outer waters": 1.82}, "ωB97M-V_free_energy_above_the_first_search's_form_with_no_outer_waters_kJ_per_mol": {"[VO(OH)(H₂O)₄]²⁺": 0.0, "[VO(H₂O)₅]²⁺": 1.4}}, "species": [{"species": "[VO(OH)(H₂O)₄]²⁺", "spin": "singlet", "coordination_number": 6, "shape": "octahedral", "opposite_each_other": ["H₂O and H₂O", "H₂O and O", "H₂O and OH"], "bonds_to_the_centre": [{"donor": "O", "B3LYP-D4_lengths_Å": [1.555], "ωB97M-V_bond_orders": [2.24]}, {"donor": "OH", "B3LYP-D4_lengths_Å": [1.74], "ωB97M-V_bond_orders": [1.22]}, {"donor": "H₂O", "B3LYP-D4_lengths_Å": [2.017, 2.023, 2.043, 2.244], "ωB97M-V_bond_orders": [0.4, 0.4, 0.36, 0.18]}], "ωB97M-V_charges_e": {"V": 1.52, "H₂O, on average": 0.23, "OH": -0.14, "O": -0.28}, "most_positive_proton": {"on": "O", "ωB97M-V_charge_e": 0.46, "B3LYP-D4_bond_length_Å": 0.973}, "ωB97M-V_levels_eV": {"highest filled": -12.724, "lowest empty": -2.077}, "ωB97M-V_dipole_D": 13.59, "ωB97M-V_SMD_solvation_energy_kJ_per_mol": -1033.7, "B3LYP-D4_zero_point_energy_kJ_per_mol": 310.4, "symmetry_number": 1, "searched": {"relaxations by the learned potential": 264, "constitutions ranked by DFT": 8, "forms that DFT began to relax": 6}, "B3LYP-D4_harmonic_wavenumbers_cm⁻¹": "22 99 140 152 178 188 221 233 236 246 255 269 280 296 326 383 393 417 447 530 542 552 627 662 695 750 805 831 1103 1570 1593 1593 1599 3658 3691 3697 3715 3741 3767 3773 3798 3815", "B3LYP-D4_atoms_Å": "V 0.000 0.000 0.000; O -1.775 0.819 0.523; O 0.244 1.646 -1.185; O -1.141 -0.614 -1.833; O -0.477 -1.533 0.671; O 1.534 -0.807 -1.031; O 0.862 0.626 1.133; H 0.526 2.492 -0.793; H -2.582 0.300 0.349; H -1.954 1.738 0.252; H -0.675 -0.636 -2.686; H -1.058 -2.103 0.126; H 1.346 -1.547 -1.638; H 2.134 -0.195 -1.495; H -0.345 1.836 -1.936; H -1.988 -0.169 -2.003", "its_clusters_with_outer_waters": [{"hydrogen_bonds_given_to_the_outer_waters": 9, "hydrogen_bonds_taken_from_them": 1, "ωB97M-V_charge_on_them_e": 0.82, "B3LYP-D4_bonds_to_the_centre_Å": {"O": [1.569], "OH": [1.745], "H₂O": [1.976, 1.995, 2.003, 2.341]}, "ωB97M-V_chemical_potential_less_that_with_no_outer_waters_kJ_per_mol": -79.3}, {"hydrogen_bonds_given_to_the_outer_waters": 9, "hydrogen_bonds_taken_from_them": 0, "ωB97M-V_charge_on_them_e": 0.88, "B3LYP-D4_bonds_to_the_centre_Å": {"O": [1.574], "OH": [1.736], "H₂O": [1.996, 2.002, 2.004, 2.257]}, "ωB97M-V_chemical_potential_less_that_with_no_outer_waters_kJ_per_mol": -77.2}, {"hydrogen_bonds_given_to_the_outer_waters": 9, "hydrogen_bonds_taken_from_them": 1, "ωB97M-V_charge_on_them_e": 0.82, "B3LYP-D4_bonds_to_the_centre_Å": {"O": [1.578], "OH": [1.726], "H₂O": [1.982, 2.0, 2.057, 2.249]}, "ωB97M-V_chemical_potential_less_that_with_no_outer_waters_kJ_per_mol": -75.1}], "the_first_cluster's_B3LYP-D4_atoms_Å": "V 0.000 0.000 0.000; O -1.926 0.326 0.405; O -0.201 1.434 -1.384; O -0.973 -1.144 -1.796; O -0.030 -1.532 0.835; O 1.675 -0.509 -0.918; O 0.591 0.982 1.071; H 0.095 2.371 -1.131; H -2.524 -0.485 0.346; H -2.386 1.054 -0.115; H -0.448 -1.239 -2.623; H -0.286 -2.383 0.364; H 1.759 -1.445 -1.294; H 2.168 0.136 -1.511; H 0.006 1.277 -2.347; H -1.865 -0.821 -2.072; O 0.565 3.803 -0.683; H 0.296 4.477 -1.326; H 1.556 3.759 -0.745; O 0.630 -1.642 -4.016; H 1.185 -2.200 -3.421; H 0.235 -2.241 -4.667; O -3.296 2.060 -1.024; H -4.074 2.441 -0.541; H -2.797 2.810 -1.383; O 0.607 1.073 -3.894; H 0.225 1.541 -4.651; H 0.592 0.109 -4.109; O 4.138 -4.292 -1.527; H 4.600 -4.518 -2.350; H 4.793 -3.800 -1.007; O 2.922 1.187 -2.495; H 2.207 1.283 -3.170; H 3.687 0.818 -2.963; O -0.632 -3.588 -0.709; H -1.039 -2.897 -1.282; H -1.314 -4.254 -0.533; O 3.229 3.385 -0.859; H 3.752 4.075 -1.294; H 3.211 2.631 -1.495; O -3.577 -1.687 0.060; H -3.081 -2.519 -0.010; H -3.744 -1.413 -0.869; O -3.516 -0.329 -2.356; H -3.555 0.603 -2.037; H -3.920 -0.341 -3.236; O 1.827 -2.908 -1.916; H 1.108 -3.421 -1.495; H 2.669 -3.412 -1.777; O -5.456 2.933 0.354; H -5.228 3.339 1.206; H -6.002 3.599 -0.094"}, {"species": "[VO(H₂O)₅]²⁺", "spin": "doublet", "spins_tried": ["doublet"], "ωB97M-V_⟨S²⟩": 0.769, "coordination_number": 6, "shape": "octahedral", "opposite_each_other": ["H₂O and H₂O", "H₂O and H₂O", "H₂O and O"], "bonds_to_the_centre": [{"donor": "O", "B3LYP-D4_lengths_Å": [1.573], "ωB97M-V_bond_orders": [2.19]}, {"donor": "H₂O", "B3LYP-D4_lengths_Å": [2.045, 2.05, 2.056, 2.06, 2.234], "ωB97M-V_bond_orders": [0.35, 0.34, 0.34, 0.34, 0.18]}], "ωB97M-V_charges_e": {"V": 1.46, "H₂O, on average": 0.19, "O": -0.43}, "ωB97M-V_spin_on_the_centre": 1.16, "most_positive_proton": {"on": "O", "ωB97M-V_charge_e": 0.454, "B3LYP-D4_bond_length_Å": 0.973}, "ωB97M-V_levels_eV": {"highest filled": -10.952, "lowest empty": -0.241}, "ωB97M-V_dipole_D": 12.25, "ωB97M-V_SMD_solvation_energy_kJ_per_mol": -1002.0, "B3LYP-D4_zero_point_energy_kJ_per_mol": 335.9, "symmetry_number": 4, "searched": {"relaxations by the learned potential": 396, "constitutions ranked by DFT": 13, "forms that DFT began to relax": 12}, "other_forms": [{"form": "[VO(H₂O)₄]²⁺", "spin": "doublet", "shape": "square pyramidal", "donors": {"H₂O": 4, "O": 1}, "free_energy_above_it_with_no_outer_waters_kJ_per_mol": {"ωB97M-V": 27.4, "PBE0-D3(BJ)": 23.2, "r²SCAN-D4": 28.2, "LC-ωPBE-D3(BJ)": 22.7}}], "B3LYP-D4_harmonic_wavenumbers_cm⁻¹": "86 98 122 125 136 140 148 164 179 183 201 204 234 241 255 293 359 383 392 420 445 452 465 474 545 679 689 711 719 1063 1570 1574 1580 1583 1584 3720 3720 3722 3725 3754 3795 3795 3796 3796 3833", "B3LYP-D4_atoms_Å": "V 0.000 0.000 0.000; O 1.575 -1.083 -0.729; O 1.303 1.189 1.064; O -1.497 0.682 1.224; O -0.210 0.982 -1.210; O 0.281 -1.395 1.722; O -1.289 -1.478 -0.619; H 1.440 -2.031 -0.901; H 2.438 -0.993 -0.289; H 1.872 1.794 0.558; H 1.871 0.754 1.724; H -1.246 1.098 2.067; H -2.245 0.089 1.410; H 1.124 -1.859 1.848; H -0.035 -1.154 2.608; H -1.332 -1.673 -1.571; H -1.235 -2.333 -0.156", "its_clusters_with_outer_waters": [{"hydrogen_bonds_given_to_the_outer_waters": 10, "hydrogen_bonds_taken_from_them": 0, "ωB97M-V_charge_on_them_e": 0.78, "B3LYP-D4_bonds_to_the_centre_Å": {"O": [1.588], "H₂O": [2.02, 2.03, 2.058, 2.071, 2.228]}, "ωB97M-V_chemical_potential_less_that_with_no_outer_waters_kJ_per_mol": -55.7}, {"hydrogen_bonds_given_to_the_outer_waters": 9, "hydrogen_bonds_taken_from_them": 1, "ωB97M-V_charge_on_them_e": 0.7, "B3LYP-D4_bonds_to_the_centre_Å": {"O": [1.583], "H₂O": [2.028, 2.031, 2.039, 2.042, 2.388]}, "ωB97M-V_chemical_potential_less_that_with_no_outer_waters_kJ_per_mol": -37.8}, {"hydrogen_bonds_given_to_the_outer_waters": 10, "hydrogen_bonds_taken_from_them": 2, "ωB97M-V_charge_on_them_e": 0.74, "B3LYP-D4_bonds_to_the_centre_Å": {"O": [1.584], "H₂O": [2.012, 2.02, 2.05, 2.074, 2.325]}, "ωB97M-V_chemical_potential_less_that_with_no_outer_waters_kJ_per_mol": -48.5}], "the_first_cluster's_B3LYP-D4_atoms_Å": "V 0.000 0.000 0.000; O 1.458 -0.948 -1.102; O 1.325 1.498 0.279; O -1.136 0.682 1.538; O -0.779 0.676 -1.207; O 1.078 -1.006 1.671; O -1.069 -1.771 0.103; H 1.322 -1.925 -1.166; H 2.380 -0.826 -0.742; H 1.041 2.438 0.141; H 2.068 1.453 0.942; H -0.735 1.314 2.199; H -1.566 -0.059 2.054; H 1.691 -1.763 1.547; H 1.313 -0.580 2.520; H -0.516 -2.564 -0.109; H -1.454 -1.909 1.009; O 3.342 1.167 1.983; H 3.907 1.917 2.223; H 2.867 0.896 2.807; O 3.890 -0.748 0.043; H 4.683 -0.543 -0.475; H 3.828 -0.056 0.743; O 1.648 0.340 4.007; H 2.101 0.379 4.885; H 1.024 1.105 3.955; O -0.131 2.297 3.416; H -0.800 2.594 4.052; H 0.350 3.117 3.117; O -2.011 -1.569 2.613; H -2.938 -1.706 2.925; H -1.413 -1.696 3.391; O 2.932 0.325 6.414; H 3.385 1.154 6.637; H 2.325 0.173 7.156; O 1.179 4.470 2.524; H 1.019 4.418 1.555; H 2.139 4.375 2.626; O -4.626 -1.903 3.381; H -4.841 -2.806 3.663; H -4.878 -1.347 4.136; O 0.545 4.030 -0.142; H -0.402 4.120 -0.336; H 1.001 4.475 -0.875; O 2.854 -3.048 1.120; H 3.461 -2.375 0.736; H 3.354 -3.515 1.806; O 0.839 -3.546 -0.647; H 1.578 -3.631 0.000; H 0.837 -4.347 -1.191; O -0.270 -1.671 4.727; H 0.214 -2.508 4.803; H 0.416 -1.004 4.503"}], "notes_on_the_results": {"doubts": ["[VO(H₂O)₅]²⁺: In a cluster with outer waters: It has an imaginary wavenumber of 115i cm⁻¹, which was counted as real, so it may not be a minimum."]}, "run_times": ["a search by a learned potential (OrbMol-v2, with a cheap continuum), with single points by B3LYP-D4 in C-PCM water in PySCF, 4 runs (3 to 20 atoms): 18 to 168 s each on 8 vCPUs (AMD EPYC, Intel Xeon).", "relaxation of the likeliest forms by B3LYP-D4 in C-PCM water, in PySCF, 10 runs (16 to 19 atoms): 83 to 1,003 s each on 8 vCPUs (AMD EPYC).", "a search by a learned potential (OrbMol-v2, with a cheap continuum), with single points and forces by B3LYP-D4 in C-PCM water in PySCF, 2 runs (17 to 19 atoms): 160 to 227 s each on 8 vCPUs (AMD EPYC, Intel Xeon).", "relaxation of the likeliest forms by B3LYP-D4 in C-PCM water, in PySCF, 2 runs (3 to 13 atoms): 17 to 69 s each on 4 vCPUs (AMD EPYC).", "vibrations by B3LYP-D4 in C-PCM water, in PySCF, 3 runs (2 to 13 atoms): 5 to 490 s each on 4 vCPUs (AMD EPYC).", "def2-TZVPD single points in PySCF, in four functionals in SMD water, and in ωB97M-V also in C-PCM and a vacuum, 23 runs (2 to 17 atoms): 5 to 671 s each on 4 vCPUs (AMD EPYC, Intel Xeon).", "vibrations by B3LYP-D4 in C-PCM water, in PySCF, 9 runs (14 to 17 atoms): 173 to 331 s each on 16 vCPUs (AMD EPYC, Intel Xeon).", "a search for forms with more bound waters by a learned potential (OrbMol-v2, with a cheap continuum), with single points by B3LYP-D4 in C-PCM water in PySCF, 2 runs (19 atoms): 51 to 67 s each on 8 vCPUs (AMD EPYC).", "a search of outer waters by a learned potential (OrbMol-v2, with a cheap continuum), 8 runs (52 to 53 atoms): 864 to 1,381 s each on 32 vCPUs (AMD EPYC).", "relaxation with outer waters by B3LYP-D4 in C-PCM water, in PySCF, 12 runs (52 to 53 atoms): 574 to 2,000 s each on 16 vCPUs (AMD EPYC, Intel Xeon).", "a search of outer waters by a learned potential (OrbMol-v2, with a cheap continuum), with a closed-shell stand-in for the centre, 4 runs (52 atoms): 1,056 to 1,735 s each on 32 vCPUs (AMD EPYC, Intel Xeon).", "vibrations with outer waters by B3LYP-D4 in C-PCM water, in PySCF, 20 runs (52 to 53 atoms): 1,454 to 2,311 s each on 32 vCPUs (AMD EPYC, Intel Xeon).", "def2-TZVPD single points in PySCF, in three functionals in SMD water, 8 runs (52 to 53 atoms): 1,344 to 1,956 s each on 16 vCPUs (AMD EPYC, Intel Xeon).", "a search by a learned potential (OrbMol-v2, with a cheap continuum), with single points by B3LYP-D4 in C-PCM water in PySCF, 3 runs (17 to 19 atoms): 135 to 166 s each on 16 vCPUs (AMD EPYC).", "a search by a learned potential (OrbMol-v2, with a cheap continuum), with single points and forces by B3LYP-D4 in C-PCM water in PySCF, 2 runs (17 to 19 atoms): 162 to 165 s each on 16 vCPUs (Intel Xeon).", "relaxation by B3LYP-D4 in C-PCM water, in PySCF (2 atoms): 17 s on 4 vCPUs (AMD EPYC)."]}